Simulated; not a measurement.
{"formula": "GeSbTe3", "space_group": "R-3", "property": "surface energy and band edges", "of": {"face": "(1 0 -1 4)", "termination": "Te, with Te at 1.41 Å, Sb at 1.53 Å and Ge at 1.98 Å beneath it as cut"}, "method": {"name": "r²SCAN+rVV10 on a slab, with HSE06 for the band edges that are marked so", "program": "dft", "known_error": "In our tests on ten faces, ionisation energies were on average 0.4 eV off in HSE06 and 0.8 in r²SCAN, and up to 1.1 and 1.7 too low (MgO), and seven faces' affinities 0.3 and 0.4 eV off on average, and up to 0.9 and 1.2; the surface energy is untested."}, "notes": ["Layers, chains or molecules can stay where the learned potential left them, with forces under the limit, so the outer atoms' moves are unsure.", "The cut isn't flat, but goes round some atoms.", "The cut breaks 5.0 Sb–Te (3.10 to 3.11 Å) bonds per nm², for the two new faces together.", "The slab is bare and stoichiometric. A learned potential (PET-OMat) chose its cut and starting positions, from which r²SCAN+rVV10 relaxed it, with its middle held. A reconstruction may have been missed.", "The remaining notes are on the crystal's structure and ground state.", "The ground state's two gaps alone don't show whether spin–orbit coupling has inverted the bands.", "Without spin–orbit coupling, a narrow gap in r²SCAN+rVV10 of a compound of Sb, Te, Hg or Tl can be too wide as well as too narrow.", "With spin–orbit coupling a gap in r²SCAN+rVV10 is usually too narrow, unless the bands are inverted, so it needn't be nearer the real one than the gap without."], "caution": "Some of these results are doubtful; see the notes after them.", "values": {"surface_energy_J_per_m2": 0.33, "ionisation_energy_eV": 4.81, "electron_affinity_eV": 4.45, "ionisation_energy_hse06_eV": 4.92, "electron_affinity_hse06_eV": 4.38, "gap_at_face_eV": 0.35, "tensile_surface_stress_averaged_over_directions_N_per_m": 0.3, "outer_atoms_move_out_from_slab_middle_A": {"Te": -0.04}}, "structure": {"cell": {"a": 7.268, "c": 21.449}, "sites": [["Ge", "6c", 0, 0, 0.056], ["Sb", "6c", 0, 0, 0.3337], ["Te", "18f", 0.0023, 0.342, 0.9079]], "relaxed_in": "r²SCAN+rVV10", "starting_structure": "a guess, made by putting other elements into another crystal's structure, and relaxing or resizing it with learned potentials", "slab": {"atoms": 50, "thickness_A": 20.4, "surface_cell": {"a": 7.27, "b": 11.03, "gamma": 90.0}}}, "ground_state": {"method": "r²SCAN+rVV10", "program": "dft", "energy_above_hull_meV_per_atom": 0, "magnetic_order": "none"}, "notes_on_the_results": {"notes": ["The values leave out spin–orbit coupling, which takes the crystal's gap from 0.35 to 0.20 eV, and can move both band edges. If it inverts the bands, the real face may have states that cross the gap.", "Another cut of this face gives 0.39 J/m².", "The remaining notes are on the crystal's structure and ground state.", "An estimate puts this formula's other structure higher. It rests on a stored DFT result in the DFT code's r²SCAN+D4, shifted by a fit to the scale of the DFT code's r²SCAN+rVV10. Only the shift depends on a structure that a learned potential relaxed."]}, "run_times": {"this_property": ["The learned potential PET-OMat, first guess at the structure, which DFT may not use (10 atoms): 11 s on 4 vCPUs (AMD EPYC).", "The learned potential PET-OMat, screening and relaxations of candidate slabs, 3 runs (at most 128 atoms): from 54 s (1 face) to 4.4 min (14 faces) on 16 vCPUs, summing to 6.3 min.", "r²SCAN+rVV10 relaxation in a fixed cell, 9 runs (cell with vacuum): from 14 s (30 atoms, 16 k-points, 2 steps) to 2.0 min (60 atoms, 8 k-points, 6 steps) on 16 vCPUs (AMD EPYC), summing to 9.5 min.", "r²SCAN+rVV10 single point, 4 runs: from 13 s (10 atoms, 80 k-points) to 18 s (10 atoms, 108 k-points) on 4 vCPUs (AMD EPYC), summing to 59 s.", "r²SCAN+rVV10 single point, 12 runs: from 11 s (10 atoms, 104 k-points) to 89 s (50 atoms, 40 k-points, cell with vacuum) on 16 vCPUs (AMD EPYC), summing to 6.9 min.", "r²SCAN+rVV10 single point with band energies, 3 runs (cell with vacuum): from 16 s (30 atoms, 16 k-points, bands at 8 k-points) to 1.9 min (60 atoms, 8 k-points, bands at 17 k-points) on 16 vCPUs (AMD EPYC), summing to 3.4 min.", "r²SCAN+rVV10 single point with band energies (10 atoms, 4×4×4 k-mesh, bands at 1 k-point): 6 s on 4 vCPUs (AMD EPYC).", "HSE06 single point with band energies (10 atoms, 4×4×4 k-mesh, bands at 1 k-point): 38 s on 16 vCPUs (AMD EPYC).", "HSE06 single point, 3 runs (cell with vacuum): from 5.1 min (20 atoms, 9 k-points) to 2.0 h (30 atoms, 6 k-points) on 16 vCPUs (AMD EPYC), summing to 3.6 h.", "HSE06 single point (40 atoms, 3 k-points, cell with vacuum): 39 min on 32 vCPUs (AMD EPYC).", "Together these used 86 vCPU-hours.", "These runs were for 4 cuts of its faces together."]}}